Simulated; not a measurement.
{"formula": "Ag4Zn5", "space_group": "I4/mmm", "property": "phonon-limited electrical resistivity", "method": {"name": "Harmonic phonons and their coupling to the electrons by linear response in r²SCAN, without spin–orbit coupling, and then the Boltzmann equation, whose result our own script scales to the converged plasma energy", "program": "dft", "known_error": "In our tests it gave 0.35 to 1.6 times the measured resistivities of 37 compounds, and typically 0.85 times."}, "notes": ["The mesh of phonons stands for a supercell 12 Å wide. The electrons' smearing of 0.4 eV, with which the phonons were calculated, can hide a weak charge-density wave. For the sums over the Fermi surface, the phonons and their coupling were interpolated onto a much denser mesh.", "The resistivity that is given without an axis is the inverse of the conductivity's mean over directions, the mean free path is a mean too, and the plasma energy a root mean square.", "In our tests on 20 superconductors, λ in r²SCAN was typically 1.5 times the value inferred from experiment."], "caution": "Some of these results are doubtful; see the notes after them.", "values": {"resistivity_300K_microohm_cm": 5.6, "resistivity_by_axis_300K_microohm_cm": {"a": 5.8, "c": 5.2}, "resistivity_rise_300K_percent_per_K": 0.35, "resistivity_77K_microohm_cm": 1.1, "resistivity_of_8nm_wire_along_best_of_three_axes_300K_microohm_cm": 15, "current_weighted_mean_free_path_300K_nm": 16, "drude_lifetime_300K_fs": 11, "electronic_thermal_conductivity_by_wiedemann_franz_300K_W_per_m_K": 130, "plasma_energy_eV": 9.0, "plasma_energy_by_axis_eV": {"a": 8.9, "c": 9.0}, "root_mean_square_fermi_speed_1e6_m_per_s": 1.38, "states_of_both_spins_at_fermi_level_per_eV_per_atom": 0.25, "electron_phonon_coupling_lambda": 0.4, "transport_electron_phonon_coupling": 0.39, "phonon_energy_below_which_half_of_the_transport_coupling_lies_meV": 10, "phonon_energy_below_which_half_of_the_resistivity_at_77K_lies_meV": 9.5}, "structure": {"cell": {"a": 8.286, "c": 4.043}, "sites": [["Ag", "8i", 0.3218, 0, 0], ["Zn", "2a", 0, 0, 0], ["Zn", "8h", 0.3362, 0.3362, 0]], "relaxed_in": "r²SCAN", "starting_structure": "a calculated one from the Alexandria database"}, "ground_state": {"method": "r²SCAN", "program": "dft", "energy_above_hull_meV_per_atom": 26, "magnetic_order": "none"}, "notes_on_the_results": {"notes": ["In μΩ cm, the resistivity is 1207 times the transport coupling, λ_tr, over the square of the plasma energy in eV, times 0.98 for how fully 300 K excites the phonons, and times 0.97 for the rest: the current favours the states that scatter least, and the bands change within kT of the Fermi level. The rise with temperature and the value at 77 K are by Ziman's formula, which at 77 K lay 10 to 80% above the full Boltzmann equation in our tests.", "The wire is a square one along c, the best of three directions at right angles, whose walls scatter every electron diffusely. Wires in other directions may differ: in our two tests on cubic metals, they gave up to 7% more in NiAl, and about twice as much in ReO₃.", "The mean free path isn't scaled to the converged plasma energy, and its convergence with the mesh for the Fermi surface wasn't checked. With an eighth of the points on the mesh for the Fermi surface, the resistivity comes out within 1%, and the wire's differs by under 1%. The full mesh's density of states is within 3% of the converged one. The phonons' own mesh wasn't refined. The phonons were calculated directly at none of the wavevectors that would double the primitive cell, so an instability there could be missed."]}, "run_times": {"this_property": ["r²SCAN single point, 2 runs (9 atoms): 8 s (81 k-points) and 21 s (648 k-points) on 4 vCPUs (Intel Xeon).", "r²SCAN relaxation (9 atoms, 320 k-points, 5 steps): 16 s on 4 vCPUs (Intel Xeon).", "r²SCAN DFPT electron–phonon coupling with its ground state, Boltzmann resistivity and Eliashberg equations (9 atoms, 9×9×9 k-mesh, 3×3×3 q-mesh, 20×20×20 fine k- and q-mesh): 2.1 h on 60 vCPUs (Intel Xeon).", "Together these used 127 vCPU-hours."]}}